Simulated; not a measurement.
{"formula": "In2O3", "space_group": "Ia-3", "property": "Seebeck coefficient against doping and temperature", "of": {"carriers": "electrons"}, "method": {"name": "Boltzmann equation at a constant relaxation time, on HSE06's bands with spin–orbit coupling, as our own script fitted them to its levels and r²SCAN's", "program": "The DFT code and BoltzTraP2 26.3.1", "known_error": "In our only tests with gaps over 1 eV in r²SCAN, on three oxides and TiCoSb, whose gaps reach 2.2 eV, it fell short of all 14 measured coefficients, typically by a third."}, "notes": ["BoltzTraP2 interpolated the bands from 47 k-points that symmetry leaves distinct, and misses further points near the edges by about 2 meV.", "Each mass is that of one parabolic band with as many electrons and the same conductivity or Seebeck coefficient.", "While one sign of carrier conducts, the coefficient depends on how the relaxation time changes with energy, and not on its length. The second set of values has scattering in proportion to the density of states, which in doped crystals missed measurements by more, nearly always falling short, and sometimes had the wrong sign.", "The highest power factor is sought among the dopings of 10¹⁷ to 10²¹ per cm³ that give the coefficient the carriers' own sign, and leave the Fermi level within 0.5 eV of the gap.", "Doping only moves the Fermi level in the static crystal's bands, which is crude at 10²¹ per cm³. Phonon drag and polarons are left out, and whether the crystal can be so doped or so heated isn't calculated.", "The remaining notes are on the crystal's structure and ground state.", "The gap of an oxide of Zn, Cd, In or tetravalent Sn in r²SCAN is often half the real one."], "caution": "Some of these results are doubtful; see the notes after them.", "values": {"net_doping_per_cm3": [1e+18, 1e+19, 1e+20, 1e+21], "seebeck_coefficient_microvolt_per_K": {"300 K": [-301, -126, -33, null], "600 K": [-390, -201, -64, null], "900 K": [-444, -251, -93, null]}, "seebeck_coefficient_with_scattering_by_density_of_states_microvolt_per_K": {"300 K": [-253, -91, -18, null], "600 K": [-341, -157, -37, null], "900 K": [-393, -202, -56, null]}, "conductivity_over_relaxation_time_1e18_per_ohm_m_s": {"300 K": [0.12, 1.2, 11, null], "600 K": [0.12, 1.2, 11, null], "900 K": [0.12, 1.2, 11, null]}, "fermi_level_above_the_conduction_band_bottom_eV": {"300 K": [-0.02, 0.07, 0.33, null], "600 K": [-0.1, 0.04, 0.32, null], "900 K": [-0.21, -0.01, 0.31, null]}, "conductivity_mass_in_electron_masses": {"300 K": [0.23, 0.23, 0.26, null], "600 K": [0.23, 0.24, 0.26, null], "900 K": [0.24, 0.24, 0.27, null]}, "seebeck_mass_in_electron_masses": {"300 K": [0.22, 0.22, 0.23, null], "600 K": [0.22, 0.23, 0.24, null], "900 K": [0.23, 0.23, 0.24, null]}, "highest_power_factor_over_relaxation_time_1e10_W_per_m_K2_s": {"300 K": 1.9, "600 K": 5.4, "900 K": 9.7}, "doping_at_that_power_factor_per_cm3": {"300 K": 9e+18, "600 K": 3e+19, "900 K": 5e+19}, "seebeck_coefficient_at_that_power_factor_microvolt_per_K": {"300 K": -131, "600 K": -133, "900 K": -132}, "gap_of_these_bands_eV": 2.59}, "structure": {"cell": {"a": 10.158}, "sites": [["In", "8a", 0, 0, 0], ["In", "24d", 0.2839, 0, 0.25], ["O", "48e", 0.0954, 0.1401, 0.6321]], "relaxed_in": "r²SCAN", "starting_structure": "a measured one from the Crystallography Open Database"}, "ground_state": {"method": "r²SCAN", "program": "dft", "energy_above_hull_meV_per_atom": 0, "magnetic_order": "none"}, "notes_on_the_results": {"notes": ["The bands are r²SCAN's, corrected by a fit to HSE06's own levels at 33 k-points. Near the edges the fit misses a point that is left out of it by about 2 meV, on average.", "The bands have a gap of 2.59 eV, against a gap of 1.65 eV in r²SCAN with spin–orbit coupling.", "Within 0.3 eV of their bottom, the conduction bands have minima at Γ (one valley).", "A null Seebeck coefficient at one doping is where the Fermi level would lie over 0.5 eV beyond the gap, which wasn't calculated."]}, "run_times": {"this_property": ["r²SCAN+SOC single point with band energies, 5 runs (40 atoms, 3×3×3 k-mesh): from 85 s (bands at 5 k-points) to 5.7 min (bands at 40 k-points) on 16 vCPUs (AMD EPYC), summing to 14 min.", "Gaussian-process model of a hybrid's correction to the bands, 3 runs: 1 to 2 s each on 4 vCPUs (Intel Xeon), summing to 4 s.", "HSE06+SOC single point with band energies, 5 runs (40 atoms, 2×2×2 k-mesh, bands at 6 k-points, light settings): 5.8 to 9.9 min each on 32 vCPUs, summing to 39 min.", "BoltzTraP2, band interpolation and Boltzmann transport (40 atoms, 26 bands, 47 irreducible k-points): 7 s on 4 vCPUs (Intel Xeon).", "BoltzTraP2, band interpolation and search for valleys (40 atoms, 26 bands, 47 irreducible k-points): 2 s on 4 vCPUs (Intel Xeon).", "Together these used 25 vCPU-hours."]}}